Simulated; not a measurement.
{"material": "amorphous Si₀.₆Sr₀.₄O₀.₉₇N₀.₄₂ on InGaSb₂", "family": "amorphous insulators on silicon, germanium and other cubic channels", "design": {"channel": "InGaSb2", "host": "Si", "guest": "Sr", "share": 0.4, "nitrogen": 0.3}, "what": "one periodic stack of amorphous Si₀.₆Sr₀.₄O₀.₉₇N₀.₄₂ and InGaSb₂(001), with two interfaces", "formula": "Ga24In24Sr31N36O83Sb40Si47", "method": "A stack is periodic, with two abrupt interfaces on InGaSb₂(001), and has no native oxide, interlayer, hydrogen or fixed charge. Both of the channel's faces end in Ga and In. The insulator has just enough extra anions to take the electrons of the faces' cut bonds. The channel is an unstrained, ordered cell of eight atoms, and not a random alloy. The insulator was melted and quenched between the faces by the learned potential PET-MAD, with every mass set to 25 u, under restraints that keep the channel whole, its back bonds free of anions, the anions apart and the film unpolarised. Then r²SCAN relaxed it for up to about eight steps at one k-point, with the channel's inner planes held, and lined up the two sides by the potentials at their atoms. The insulator's edges are medians over 6 cells of the glass alone, which PET-MAD quenched and r²SCAN relaxed. They are from PBE0 with 1/ε∞ of exact exchange, in one snapshot of PET-MAD's zero-point and 300 K vibrations. The channel's edges are HSE06's at r²SCAN's lattice, with the valence edge raised as spin–orbit coupling raises r²SCAN's. The code is our DFT code, but for the channel's lattice and spin–orbit shift and the glass's ε∞, which are VASP's.", "check_against_measurements": {"summary": "This method failed its check, against internal photoemission from one group on 12 channels and photoemission from seven groups on silicon. Between channels, a change in the insulator's conduction edge over the channel's valence edge was 0.68 eV off (root mean square), where 0.5 was allowed and predicting no change gives 0.70. A change of insulator was 0.69 eV off for electrons, against 0.64, and 0.87 for holes, against 0.92. Without silica, both were about twice as far off as predicting no change. Against internal photoemission, the conduction edges of insulators other than silica lay 0.5 eV too low on silicon, on average, and 0.5 eV too high on germanium. Barriers for holes were 0.7 eV too high on average, and Al₂O₃'s and HfO₂'s on silicon 0.9 to 2.3 eV too high. Nine of the alloy channels weren't compared, SiGe among them. The channel's gap, which the barrier for electrons subtracts, is unchecked, as are the density, the permittivity and the bonds.", "properties": {}}, "caveats": ["The potential feels no long-range field, and it sets where the ions near the interface end up, and so the interface's dipole. Melting eight pairs again in r²SCAN moved their mean barriers by up to 0.7 eV, and the standard errors leave that out.", "A stack has a gap if r²SCAN gives it over 0.3 eV at its one k-point. The others are averaged in, and the mean is unsound if they are the majority.", "By our own rule, a cell is partly crystallised if its cations' strongest Bragg peak is over half a perfect crystal's. Glassy ones have 0.15 to 0.4 of it, and some lie between.", "The hybrid's gaps of these glasses can miss those of real films by about 2 eV either way. Silica's is 9.9 eV against a measured 8.9 (Afanas'ev and Stesmans, 2000)."], "caution": "Some of these results are doubtful; see the notes after them.", "this_stack": {"electron_barrier_ev": 3.598, "hole_barrier_ev": 2.112, "r2scan_gap_at_one_k_point_ev": 0.015}, "mean_of_all_stacks": {"electron_barrier_ev": 3.339, "hole_barrier_ev": 2.367, "percent_with_a_gap": 60.0}, "partly_crystallised": false, "strongest_bragg_peak_of_the_cations": 0.119, "mean_atom_of_the_channel_faces": {"bonds_to_insulator_anions": 1.688, "bonds_to_insulator_cations": 0.188, "bonds_along_the_face": 0.25, "share_with_under_four_bonds": 0.25}, "largest_force_left_ev_angstrom": 0.282, "quench_ps": 13.8, "structure_from_learned_potential": {"lattice_angstrom": [[12.697, 0.0, 0.0], [0.0, 12.697, 0.0], [0.0, 0.0, 36.688]], "sites_fractional": [["Ga", 0.9068, 0.987, 0.4557], ["In", 0.3485, 0.3076, 0.4306], ["Ga", 0.9578, 0.4536, 0.4344], ["In", 0.3146, 0.8336, 0.4185], ["Ga", 0.5185, 0.0106, 0.4221], ["In", 0.7405, 0.1998, 0.4281], ["Ga", 0.4793, 0.473, 0.4229], ["In", 0.7487, 0.7631, 0.4329], ["Sb", 0.1212, 0.3596, 0.3983], ["Sb", 0.3854, 0.1322, 0.3852], ["Sb", 0.1083, 0.8899, 0.3951], ["Sb", 0.3783, 0.6298, 0.3893], ["Sb", 0.6263, 0.3622, 0.3884], ["Sb", 0.9027, 0.1002, 0.3894], ["Sb", 0.6141, 0.8609, 0.3826], ["Sb", 0.8864, 0.6247, 0.3931], ["Ga", 0.0054, 0.2476, 0.3495], ["In", 0.2445, 0.9992, 0.3468], ["Ga", 0.0097, 0.7514, 0.3489], ["In", 0.2375, 0.4946, 0.3494], ["Ga", 0.5034, 0.2521, 0.344], ["In", 0.7506, 0.9977, 0.3466], ["Ga", 0.495, 0.7425, 0.3433], ["In", 0.7531, 0.5037, 0.3478], ["Sb", 0.1164, 0.125, 0.3028], ["Sb", 0.3836, 0.375, 0.3028], ["Sb", 0.1164, 0.625, 0.3028], ["Sb", 0.3836, 0.875, 0.3028], ["Sb", 0.6164, 0.125, 0.3028], ["Sb", 0.8836, 0.375, 0.3028], ["Sb", 0.6164, 0.625, 0.3028], ["Sb", 0.8836, 0.875, 0.3028], ["Ga", 0.0, 0.0, 0.2596], ["In", 0.25, 0.25, 0.2596], ["Ga", 0.0, 0.5, 0.2596], ["In", 0.25, 0.75, 0.2596], ["Ga", 0.5, 0.0, 0.2596], ["In", 0.75, 0.25, 0.2596], ["Ga", 0.5, 0.5, 0.2596], ["In", 0.75, 0.75, 0.2596], ["Sb", 0.1164, 0.375, 0.2163], ["Sb", 0.3836, 0.125, 0.2163], ["Sb", 0.1164, 0.875, 0.2163], ["Sb", 0.3836, 0.625, 0.2163], ["Sb", 0.6164, 0.375, 0.2163], ["Sb", 0.8836, 0.125, 0.2163], ["Sb", 0.6164, 0.875, 0.2163], ["Sb", 0.8836, 0.625, 0.2163], ["Ga", 0.0, 0.25, 0.173], ["In", 0.25, 0.0, 0.173], ["Ga", 0.0, 0.75, 0.173], ["In", 0.25, 0.5, 0.173], ["Ga", 0.5, 0.25, 0.173], ["In", 0.75, 0.0, 0.173], ["Ga", 0.5, 0.75, 0.173], ["In", 0.75, 0.5, 0.173], ["Sb", 0.1164, 0.125, 0.1298], ["Sb", 0.3836, 0.375, 0.1298], ["Sb", 0.1164, 0.625, 0.1298], ["Sb", 0.3836, 0.875, 0.1298], ["Sb", 0.6164, 0.125, 0.1298], ["Sb", 0.8836, 0.375, 0.1298], ["Sb", 0.6164, 0.625, 0.1298], ["Sb", 0.8836, 0.875, 0.1298], ["Ga", 0.0027, 0.9984, 0.086], ["In", 0.2543, 0.2469, 0.0825], ["Ga", 0.0026, 0.5034, 0.0852], ["In", 0.2529, 0.7463, 0.0854], ["Ga", 0.5055, 0.9971, 0.0856], ["In", 0.7497, 0.2475, 0.0884], ["Ga", 0.5008, 0.4958, 0.0894], ["In", 0.753, 0.7503, 0.0859], ["Sb", 0.1228, 0.3866, 0.0422], ["Sb", 0.4061, 0.1273, 0.0388], ["Sb", 0.1313, 0.883, 0.0412], ["Sb", 0.3746, 0.5986, 0.0455], ["Sb", 0.6387, 0.397, 0.0501], ["Sb", 0.8758, 0.1191, 0.0449], ["Sb", 0.6054, 0.8559, 0.043], ["Sb", 0.8874, 0.6318, 0.0398], ["Ga", 0.9595, 0.2932, 0.0123], ["In", 0.28, 0.9946, 0.9941], ["Ga", 0.9961, 0.773, 0.0008], ["In", 0.2803, 0.4722, 0.9854], ["Ga", 0.5467, 0.2677, 0.0054], ["In", 0.7509, 0.973, 0.0039], ["Ga", 0.5266, 0.6631, 0.0033], ["In", 0.7656, 0.5007, 0.9909], ["Sr", 0.4611, 0.1549, 0.7881], ["O", 0.6681, 0.7839, 0.5419], ["Sr", 0.0502, 0.5424, 0.6093], ["O", 0.8967, 0.1424, 0.588], ["O", 0.4296, 0.6467, 0.7628], ["N", 0.2351, 0.9888, 0.7785], ["N", 0.7661, 0.5634, 0.9308], ["O", 0.1338, 0.5888, 0.493], ["O", 0.67, 0.228, 0.8964], ["O", 0.1749, 0.1169, 0.987], ["O", 0.1599, 0.1986, 0.5368], ["O", 0.8126, 0.0889, 0.4812], ["O", 0.0576, 0.3489, 0.8795], ["N", 0.7023, 0.8428, 0.6105], ["O", 0.5757, 0.9909, 0.6443], ["N", 0.9456, 0.7527, 0.8782], ["O", 0.0699, 0.0874, 0.8482], ["Sr", 0.818, 0.622, 0.5306], ["Si", 0.0951, 0.9369, 0.5144], ["Si", 0.626, 0.5598, 0.9335], ["O", 0.4848, 0.7626, 0.9706], ["Sr", 0.8044, 0.7025, 0.8184], ["Sr", 0.9039, 0.0959, 0.8025], ["Si", 0.1834, 0.0948, 0.7566], ["Si", 0.9832, 0.8429, 0.5614], ["O", 0.8942, 0.584, 0.6417], ["N", 0.6054, 0.2691, 0.9616], ["N", 0.944, 0.4807, 0.4869], ["N", 0.2565, 0.0847, 0.5911], ["O", 0.4966, 0.2954, 0.547], ["N", 0.3466, 0.2158, 0.6458], ["O", 0.0208, 0.6051, 0.5442], ["N", 0.0757, 0.5146, 0.7369], ["Si", 0.0621, 0.9736, 0.6922], ["O", 0.8518, 0.3435, 0.447], ["O", 0.1283, 0.9097, 0.6588], ["Sr", 0.4675, 0.8031, 0.8401], ["Si", 0.0502, 0.5011, 0.5141], ["O", 0.472, 0.2855, 0.899], ["Sr", 0.7667, 0.3926, 0.7995], ["O", 0.7119, 0.2579, 0.6888], ["Si", 0.13, 0.8203, 0.6251], ["Si", 0.2446, 0.0974, 0.5435], ["O", 0.7639, 0.5372, 0.8543], ["Si", 0.2258, 0.6283, 0.6656], ["O", 0.4318, 0.2627, 0.4763], ["O", 0.8269, 0.2089, 0.7486], ["Si", 0.2417, 0.2066, 0.619], ["O", 0.7729, 0.5187, 0.5861], ["O", 0.0383, 0.3537, 0.693], ["Si", 0.9396, 0.3045, 0.8699], ["O", 0.8655, 0.4831, 0.7545], ["Si", 0.9046, 0.8758, 0.8642], ["Si", 0.6539, 0.2187, 0.8509], ["Sr", 0.6812, 0.3563, 0.5581], ["O", 0.2299, 0.6007, 0.7826], ["N", 0.5956, 0.5079, 0.7676], ["O", 0.6931, 0.6564, 0.4714], ["Sr", 0.4454, 0.9366, 0.5148], ["Sr", 0.156, 0.9165, 0.8348], ["O", 0.1231, 0.4306, 0.8059], ["Si", 0.6259, 0.7328, 0.6242], ["Si", 0.2673, 0.8201, 0.9157], ["Sr", 0.1722, 0.2532, 0.8314], ["N", 0.4452, 0.072, 0.9055], ["N", 0.6271, 0.4381, 0.9081], ["N", 0.7188, 0.4558, 0.495], ["N", 0.0095, 0.8276, 0.6053], ["N", 0.1661, 0.6967, 0.6323], ["O", 0.5561, 0.6856, 0.5894], ["Si", 0.3356, 0.666, 0.7942], ["O", 0.0042, 0.9681, 0.5478], ["Si", 0.3947, 0.957, 0.9111], ["N", 0.8587, 0.3826, 0.8949], ["Sr", 0.6035, 0.9206, 0.7322], ["O", 0.0346, 0.9876, 0.479], ["O", 0.1467, 0.79, 0.9082], ["O", 0.5236, 0.7951, 0.6448], ["Si", 0.0257, 0.7346, 0.9147], ["O", 0.1029, 0.1097, 0.9181], ["N", 0.3046, 0.7959, 0.7937], ["O", 0.9025, 0.6678, 0.7266], ["O", 0.6042, 0.6888, 0.8072], ["Sr", 0.543, 0.5159, 0.8454], ["Sr", 0.349, 0.5584, 0.5058], ["O", 0.5843, 0.4222, 0.6993], ["N", 0.102, 0.4098, 0.5405], ["Si", 0.196, 0.3231, 0.5475], ["O", 0.772, 0.0406, 0.6314], ["Sr", 0.0129, 0.5374, 0.856], ["O", 0.3609, 0.1449, 0.5306], ["O", 0.4533, 0.733, 0.5295], ["O", 0.156, 0.5147, 0.6662], ["Si", 0.7793, 0.0933, 0.59], ["O", 0.9921, 0.021, 0.9685], ["O", 0.8436, 0.3103, 0.5214], ["Si", 0.477, 0.743, 0.9274], ["Si", 0.3137, 0.9651, 0.6056], ["N", 0.3087, 0.9171, 0.9452], ["Sr", 0.5029, 0.1743, 0.6016], ["Sr", 0.4126, 0.7378, 0.7012], ["O", 0.3452, 0.1958, 0.849], ["O", 0.729, 0.8922, 0.6822], ["O", 0.6369, 0.1074, 0.7382], ["O", 0.5439, 0.1476, 0.8498], ["Si", 0.6345, 0.5515, 0.4864], ["Si", 0.777, 0.549, 0.6289], ["Sr", 0.3358, 0.0744, 0.6925], ["Sr", 0.8117, 0.2327, 0.9448], ["Si", 0.7076, 0.0034, 0.4751], ["N", 0.0682, 0.8019, 0.5251], ["O", 0.2343, 0.665, 0.5465], ["O", 0.6274, 0.3315, 0.8351], ["O", 0.7493, 0.4379, 0.6549], ["O", 0.9264, 0.183, 0.8888], ["Si", 0.1302, 0.4377, 0.7021], ["O", 0.4013, 0.9095, 0.733], ["N", 0.5644, 0.6584, 0.9093], ["O", 0.7416, 0.1381, 0.8375], ["Sr", 0.3907, 0.4015, 0.6605], ["O", 0.6011, 0.5888, 0.5293], ["Si", 0.6535, 0.3571, 0.6673], ["Sr", 0.0158, 0.4288, 0.9415], ["N", 0.0103, 0.6154, 0.7918], ["N", 0.6367, 0.0747, 0.4428], ["Si", 0.8332, 0.3934, 0.4888], ["N", 0.4356, 0.9325, 0.5857], ["Si", 0.4774, 0.9145, 0.63], ["O", 0.5743, 0.3305, 0.6352], ["Si", 0.5559, 0.3988, 0.7443], ["Si", 0.4383, 0.1749, 0.8772], ["Si", 0.1225, 0.679, 0.5272], ["Sr", 0.3488, 0.7206, 0.5948], ["O", 0.4197, 0.9228, 0.4471], ["N", 0.9501, 0.969, 0.8969], ["O", 0.2196, 0.876, 0.5972], ["O", 0.0118, 0.8819, 0.7163], ["Sr", 0.8906, 0.7743, 0.6697], ["N", 0.6933, 0.6427, 0.6464], ["O", 0.304, 0.3508, 0.523], ["Sr", 0.951, 0.1632, 0.5239], ["O", 0.768, 0.9873, 0.5631], ["O", 0.9247, 0.2959, 0.826], ["Sr", 0.1257, 0.7686, 0.7491], ["Sr", 0.6607, 0.0147, 0.8912], ["O", 0.2303, 0.6879, 0.7042], ["N", 0.87, 0.3776, 0.9861], ["O", 0.8592, 0.8069, 0.5546], ["Si", 0.5607, 0.6377, 0.7685], ["Si", 0.9235, 0.9396, 0.9426], ["Si", 0.9552, 0.5742, 0.7501], ["O", 0.6884, 0.1761, 0.5831], ["Si", 0.5664, 0.7034, 0.5453], ["N", 0.4411, 0.336, 0.7493], ["O", 0.3127, 0.8925, 0.8798], ["Si", 0.7081, 0.2112, 0.7322], ["O", 0.5181, 0.5266, 0.4686], ["Sr", 0.7636, 0.7539, 0.9211], ["Sr", 0.0506, 0.0402, 0.6093], ["N", 0.248, 0.3915, 0.7151], ["N", 0.2138, 0.9869, 0.5218], ["O", 0.2407, 0.3103, 0.5891], ["Sr", 0.992, 0.3185, 0.7569], ["O", 0.3465, 0.5997, 0.6528], ["O", 0.3876, 0.6281, 0.8319], ["O", 0.35, 0.7208, 0.9173], ["N", 0.359, 0.9363, 0.6493], ["Si", 0.5855, 0.3102, 0.9189], ["Si", 0.075, 0.1209, 0.9614], ["N", 0.7919, 0.8986, 0.461], ["O", 0.4521, 0.9563, 0.7985], ["O", 0.0094, 0.2299, 0.9667], ["O", 0.0806, 0.1516, 0.7745], ["O", 0.9449, 0.9057, 0.8239], ["O", 0.7733, 0.8659, 0.8652], ["N", 0.2832, 0.1876, 0.7525], ["O", 0.1207, 0.2, 0.6326], ["N", 0.7905, 0.9529, 0.9498], ["Si", 0.6992, 0.9428, 0.6439], ["Si", 0.4064, 0.2646, 0.5189], ["Sr", 0.7298, 0.573, 0.7113], ["Si", 0.7444, 0.8626, 0.5664], ["Si", 0.7642, 0.4753, 0.8944], ["Si", 0.3166, 0.3092, 0.7393], ["O", 0.4971, 0.8657, 0.9084], ["O", 0.1506, 0.0481, 0.7143], ["N", 0.9675, 0.8074, 0.9516], ["O", 0.6485, 0.3093, 0.7543], ["O", 0.6047, 0.7104, 0.735], ["Si", 0.3484, 0.9137, 0.7747], ["O", 0.6268, 0.9692, 0.5057], ["Sr", 0.943, 0.225, 0.6594], ["O", 0.9802, 0.0482, 0.6717], ["Si", 0.1204, 0.5346, 0.781], ["Si", 0.0143, 0.0866, 0.8868], ["N", 0.6083, 0.5628, 0.98], ["O", 0.0446, 0.6107, 0.9215]]}, "structure_after_r2scan": {"lattice_angstrom": [[12.697, 0.0, 0.0], [0.0, 12.697, 0.0], [0.0, 0.0, 36.688]], "sites_fractional": [["Ga", 0.8995, 0.9987, 0.4553], ["In", 0.3414, 0.3135, 0.4314], ["Ga", 0.949, 0.4611, 0.4344], ["In", 0.3093, 0.8343, 0.42], ["Ga", 0.5116, 0.0173, 0.4217], ["In", 0.7355, 0.2142, 0.4309], ["Ga", 0.471, 0.4774, 0.4237], ["In", 0.7423, 0.7706, 0.4339], ["Sb", 0.1153, 0.3639, 0.3999], ["Sb", 0.3803, 0.1387, 0.385], ["Sb", 0.1072, 0.8901, 0.394], ["Sb", 0.3766, 0.6357, 0.3881], ["Sb", 0.6219, 0.3699, 0.3887], ["Sb", 0.8962, 0.1095, 0.3896], ["Sb", 0.6124, 0.8676, 0.3823], ["Sb", 0.882, 0.6323, 0.3938], ["Ga", 0.0065, 0.2512, 0.3493], ["In", 0.2456, 0.0001, 0.3467], ["Ga", 0.0075, 0.7517, 0.3486], ["In", 0.236, 0.4949, 0.3502], ["Ga", 0.5046, 0.2532, 0.3443], ["In", 0.7521, 0.0002, 0.3463], ["Ga", 0.4962, 0.7454, 0.343], ["In", 0.7544, 0.5061, 0.3481], ["Sb", 0.1164, 0.125, 0.3028], ["Sb", 0.3836, 0.375, 0.3028], ["Sb", 0.1164, 0.625, 0.3028], ["Sb", 0.3836, 0.875, 0.3028], ["Sb", 0.6164, 0.125, 0.3028], ["Sb", 0.8836, 0.375, 0.3028], ["Sb", 0.6164, 0.625, 0.3028], ["Sb", 0.8836, 0.875, 0.3028], ["Ga", 0.0, 0.0, 0.2596], ["In", 0.25, 0.25, 0.2596], ["Ga", 0.0, 0.5, 0.2596], ["In", 0.25, 0.75, 0.2596], ["Ga", 0.5, 0.0, 0.2596], ["In", 0.75, 0.25, 0.2596], ["Ga", 0.5, 0.5, 0.2596], ["In", 0.75, 0.75, 0.2596], ["Sb", 0.1164, 0.375, 0.2163], ["Sb", 0.3836, 0.125, 0.2163], ["Sb", 0.1164, 0.875, 0.2163], ["Sb", 0.3836, 0.625, 0.2163], ["Sb", 0.6164, 0.375, 0.2163], ["Sb", 0.8836, 0.125, 0.2163], ["Sb", 0.6164, 0.875, 0.2163], ["Sb", 0.8836, 0.625, 0.2163], ["Ga", 0.0, 0.25, 0.173], ["In", 0.25, 0.0, 0.173], ["Ga", 0.0, 0.75, 0.173], ["In", 0.25, 0.5, 0.173], ["Ga", 0.5, 0.25, 0.173], ["In", 0.75, 0.0, 0.173], ["Ga", 0.5, 0.75, 0.173], ["In", 0.75, 0.5, 0.173], ["Sb", 0.1164, 0.125, 0.1298], ["Sb", 0.3836, 0.375, 0.1298], ["Sb", 0.1164, 0.625, 0.1298], ["Sb", 0.3836, 0.875, 0.1298], ["Sb", 0.6164, 0.125, 0.1298], ["Sb", 0.8836, 0.375, 0.1298], ["Sb", 0.6164, 0.625, 0.1298], ["Sb", 0.8836, 0.875, 0.1298], ["Ga", 0.0015, 0.9988, 0.0859], ["In", 0.2499, 0.2484, 0.0834], ["Ga", 0.0017, 0.5045, 0.0851], ["In", 0.2514, 0.7464, 0.0852], ["Ga", 0.5023, 0.9992, 0.0855], ["In", 0.7488, 0.2495, 0.0884], ["Ga", 0.4946, 0.5043, 0.0891], ["In", 0.7491, 0.7552, 0.0856], ["Sb", 0.1182, 0.3867, 0.0406], ["Sb", 0.3969, 0.127, 0.0384], ["Sb", 0.1266, 0.8817, 0.0408], ["Sb", 0.3607, 0.5924, 0.0439], ["Sb", 0.6273, 0.3927, 0.0493], ["Sb", 0.8696, 0.1172, 0.0449], ["Sb", 0.5956, 0.8539, 0.0423], ["Sb", 0.8817, 0.6313, 0.0396], ["Ga", 0.9482, 0.292, 0.0127], ["In", 0.2667, 0.9962, 0.9941], ["Ga", 0.988, 0.7747, 0.0005], ["In", 0.3205, 0.4019, 0.9953], ["Ga", 0.5229, 0.2751, 0.0026], ["In", 0.738, 0.9757, 0.0029], ["Ga", 0.5143, 0.6638, 0.0034], ["In", 0.7567, 0.5067, 0.99], ["Sr", 0.4286, 0.1566, 0.7902], ["O", 0.6539, 0.797, 0.5408], ["Sr", 0.0142, 0.5824, 0.6128], ["O", 0.8817, 0.151, 0.5886], ["O", 0.417, 0.6546, 0.7632], ["N", 0.2468, 0.0163, 0.7797], ["N", 0.7533, 0.5667, 0.9309], ["O", 0.119, 0.6058, 0.4909], ["O", 0.6567, 0.2316, 0.895], ["O", 0.165, 0.1218, 0.9865], ["O", 0.1519, 0.2084, 0.5332], ["O", 0.8034, 0.1019, 0.4798], ["O", 0.045, 0.3536, 0.8804], ["N", 0.685, 0.8481, 0.6107], ["O", 0.5602, 0.002, 0.6413], ["N", 0.9349, 0.7552, 0.8784], ["O", 0.0573, 0.0942, 0.8483], ["Sr", 0.8066, 0.6326, 0.5302], ["Si", 0.0838, 0.9472, 0.5153], ["Si", 0.613, 0.5611, 0.9337], ["O", 0.4725, 0.7633, 0.9707], ["Sr", 0.7935, 0.7041, 0.8194], ["Sr", 0.8928, 0.1024, 0.8034], ["Si", 0.1756, 0.1087, 0.757], ["Si", 0.9693, 0.8539, 0.5617], ["O", 0.8626, 0.6126, 0.649], ["N", 0.5938, 0.2729, 0.9608], ["N", 0.9313, 0.4942, 0.4858], ["N", 0.2434, 0.1011, 0.5899], ["O", 0.4904, 0.3019, 0.5459], ["N", 0.3266, 0.2315, 0.6453], ["O", 0.0107, 0.6134, 0.5438], ["N", 0.064, 0.5269, 0.737], ["Si", 0.052, 0.9887, 0.6945], ["O", 0.8432, 0.3503, 0.4481], ["O", 0.1076, 0.9197, 0.6601], ["Sr", 0.4588, 0.8101, 0.8402], ["Si", 0.0402, 0.5137, 0.512], ["O", 0.4586, 0.2884, 0.8989], ["Sr", 0.7557, 0.3972, 0.7988], ["O", 0.7028, 0.2689, 0.6879], ["Si", 0.1139, 0.834, 0.6258], ["Si", 0.2346, 0.1082, 0.5421], ["O", 0.7515, 0.5392, 0.8545], ["Si", 0.2117, 0.6399, 0.6648], ["O", 0.4305, 0.2606, 0.4749], ["O", 0.8148, 0.2207, 0.7485], ["Si", 0.2241, 0.2229, 0.6163], ["O", 0.7741, 0.5383, 0.5875], ["O", 0.0263, 0.3657, 0.6928], ["Si", 0.9269, 0.309, 0.8708], ["O", 0.8518, 0.4902, 0.7525], ["Si", 0.8968, 0.8789, 0.864], ["Si", 0.6391, 0.2225, 0.8495], ["Sr", 0.6725, 0.3665, 0.5598], ["O", 0.2149, 0.611, 0.7836], ["N", 0.5847, 0.5169, 0.7673], ["O", 0.681, 0.6644, 0.4706], ["Sr", 0.4317, 0.9472, 0.5144], ["Sr", 0.1519, 0.932, 0.8331], ["O", 0.1162, 0.4324, 0.8043], ["Si", 0.6021, 0.7414, 0.6232], ["Si", 0.2553, 0.8231, 0.9158], ["Sr", 0.1573, 0.2599, 0.8333], ["N", 0.4363, 0.0732, 0.9048], ["N", 0.6146, 0.4413, 0.9076], ["N", 0.7076, 0.4643, 0.4951], ["N", 0.993, 0.8345, 0.6056], ["N", 0.1548, 0.7122, 0.632], ["O", 0.534, 0.7008, 0.587], ["Si", 0.3217, 0.6774, 0.7938], ["O", 0.9936, 0.9795, 0.5486], ["Si", 0.3841, 0.9591, 0.9112], ["N", 0.8465, 0.3861, 0.8961], ["Sr", 0.5911, 0.9306, 0.7373], ["O", 0.0247, 0.9974, 0.4794], ["O", 0.1347, 0.7921, 0.9091], ["O", 0.5009, 0.807, 0.6433], ["Si", 0.0134, 0.7381, 0.9153], ["O", 0.091, 0.1149, 0.9181], ["N", 0.2893, 0.8078, 0.7907], ["O", 0.8934, 0.6825, 0.73], ["O", 0.5921, 0.6951, 0.8077], ["Sr", 0.5322, 0.523, 0.8454], ["Sr", 0.3356, 0.57, 0.5054], ["O", 0.5739, 0.433, 0.6984], ["N", 0.0989, 0.4188, 0.5338], ["Si", 0.1901, 0.3326, 0.5432], ["O", 0.7593, 0.0441, 0.6316], ["Sr", 0.0013, 0.5424, 0.8578], ["O", 0.3529, 0.1518, 0.5297], ["O", 0.4421, 0.7437, 0.5248], ["O", 0.1331, 0.5324, 0.6653], ["Si", 0.7649, 0.1003, 0.5908], ["O", 0.9821, 0.0243, 0.9685], ["O", 0.8355, 0.3236, 0.5227], ["Si", 0.4646, 0.745, 0.9275], ["Si", 0.2964, 0.9806, 0.6048], ["N", 0.2971, 0.9202, 0.9449], ["Sr", 0.49, 0.1844, 0.6011], ["Sr", 0.4034, 0.743, 0.7016], ["O", 0.3305, 0.1977, 0.8496], ["O", 0.7077, 0.901, 0.6828], ["O", 0.6257, 0.117, 0.7354], ["O", 0.5283, 0.1533, 0.8485], ["Si", 0.6232, 0.56, 0.4866], ["Si", 0.7554, 0.5653, 0.6304], ["Sr", 0.334, 0.0895, 0.6946], ["Sr", 0.7961, 0.2343, 0.945], ["Si", 0.6995, 0.0144, 0.474], ["N", 0.0543, 0.8129, 0.5254], ["O", 0.2227, 0.6776, 0.5448], ["O", 0.6148, 0.3362, 0.8338], ["O", 0.7378, 0.4471, 0.6531], ["O", 0.9132, 0.1866, 0.8887], ["Si", 0.1154, 0.4533, 0.7011], ["O", 0.3918, 0.9183, 0.731], ["N", 0.5522, 0.6601, 0.9096], ["O", 0.7264, 0.141, 0.836], ["Sr", 0.386, 0.4188, 0.6603], ["O", 0.5917, 0.6004, 0.5291], ["Si", 0.6428, 0.3673, 0.6667], ["Sr", 0.0039, 0.431, 0.9427], ["N", 0.9953, 0.6147, 0.7937], ["N", 0.635, 0.081, 0.4389], ["Si", 0.8232, 0.4047, 0.4896], ["N", 0.415, 0.9398, 0.5845], ["Si", 0.4586, 0.9275, 0.6289], ["O", 0.5627, 0.3394, 0.6347], ["Si", 0.5455, 0.4093, 0.7435], ["Si", 0.4258, 0.1775, 0.8773], ["Si", 0.1096, 0.6905, 0.5266], ["Sr", 0.3315, 0.7349, 0.5942], ["O", 0.415, 0.9281, 0.446], ["N", 0.9404, 0.9723, 0.8969], ["O", 0.1986, 0.8951, 0.5977], ["O", 0.9996, 0.9002, 0.7197], ["Sr", 0.8782, 0.8001, 0.6755], ["N", 0.6543, 0.642, 0.6452], ["O", 0.3001, 0.3563, 0.5191], ["Sr", 0.9411, 0.1755, 0.5252], ["O", 0.7526, 0.9957, 0.5632], ["O", 0.9134, 0.302, 0.8267], ["Sr", 0.1067, 0.7679, 0.7486], ["Sr", 0.6516, 0.0178, 0.89], ["O", 0.2188, 0.6985, 0.7035], ["N", 0.8557, 0.3772, 0.9873], ["O", 0.8454, 0.8177, 0.5542], ["Si", 0.5486, 0.646, 0.7689], ["Si", 0.9133, 0.9435, 0.9425], ["Si", 0.9416, 0.5813, 0.7513], ["O", 0.6743, 0.1836, 0.5837], ["Si", 0.5523, 0.7159, 0.5433], ["N", 0.4276, 0.3507, 0.7468], ["O", 0.3017, 0.8953, 0.8796], ["Si", 0.6968, 0.2209, 0.7313], ["O", 0.5069, 0.5339, 0.469], ["Sr", 0.7524, 0.7581, 0.9208], ["Sr", 0.0358, 0.0526, 0.611], ["N", 0.238, 0.4102, 0.7113], ["N", 0.204, 0.9958, 0.5215], ["O", 0.2333, 0.3206, 0.585], ["Sr", 0.9839, 0.3243, 0.7569], ["O", 0.3309, 0.6079, 0.6515], ["O", 0.3734, 0.641, 0.8318], ["O", 0.3375, 0.7233, 0.9173], ["N", 0.3428, 0.9603, 0.6483], ["Si", 0.5734, 0.3134, 0.9178], ["Si", 0.0638, 0.1248, 0.9614], ["N", 0.7839, 0.9104, 0.4604], ["O", 0.4528, 0.9553, 0.796], ["O", 0.9972, 0.2335, 0.9667], ["O", 0.0683, 0.1538, 0.7751], ["O", 0.9393, 0.9107, 0.8241], ["O", 0.7651, 0.8697, 0.864], ["N", 0.2615, 0.2121, 0.7512], ["O", 0.1024, 0.2205, 0.6287], ["N", 0.7799, 0.957, 0.949], ["Si", 0.6811, 0.9496, 0.6439], ["Si", 0.402, 0.2695, 0.5173], ["Sr", 0.7192, 0.5861, 0.711], ["Si", 0.7301, 0.8708, 0.5671], ["Si", 0.7516, 0.4779, 0.8947], ["Si", 0.3026, 0.3291, 0.7378], ["O", 0.4856, 0.8671, 0.9086], ["O", 0.1475, 0.0557, 0.7153], ["N", 0.9552, 0.8114, 0.9519], ["O", 0.6357, 0.3187, 0.7529], ["O", 0.5916, 0.7197, 0.7355], ["Si", 0.3435, 0.9225, 0.7732], ["O", 0.6129, 0.9861, 0.5032], ["Sr", 0.926, 0.243, 0.6593], ["O", 0.9732, 0.0678, 0.6744], ["Si", 0.1075, 0.5404, 0.7817], ["Si", 0.002, 0.0906, 0.8871], ["N", 0.5945, 0.5608, 0.9803], ["O", 0.0304, 0.6141, 0.9231]]}, "definitions": "The barrier for holes is the channel's valence edge less the insulator's, and that for electrons is the insulator's conduction edge less the channel's. By our own rule, the glass's valence edge passes over one filled level for every 20 anions, which in oxides usually puts it 0.2 to 0.7 eV under the highest, and with nitrogen can put it further. Its conduction edge passes over up to as many empty levels that are spread over fewer than ten atoms.", "notes_on_the_results": {"caveats": ["The channel has next to no gap in this calculation, and any that the real one has would lower the barrier for electrons."]}, "run_times": ["r²SCAN and HSE06 on the channel's crystal in our DFT code (8 atoms): 296 s on 16 vCPUs (Intel Xeon).", "melt, quench and vibrations of the glass with PET-MAD, 6 runs (115 atoms): 3,086 to 3,284 s each on 4 vCPUs (AMD EPYC).", "r²SCAN relaxation of the glass in our DFT code, 6 runs (115 atoms): 226 to 850 s each on 16 vCPUs (AMD EPYC, Intel Xeon).", "levels of the glass in our DFT code, once with HSE06 and twice with dielectric-dependent PBE0, 6 runs (115 atoms): 249 to 459 s each on 16 vCPUs (AMD EPYC, Intel Xeon).", "melt and quench of the insulator on the channel with PET-MAD, 10 runs (285 atoms): 802 to 4,012 s each on 16 vCPUs (AMD EPYC, Intel Xeon).", "r²SCAN relaxation of the stack in our DFT code, 10 runs (285 atoms): 461 to 1,709 s each on 16 vCPUs (AMD EPYC, Intel Xeon)."]}